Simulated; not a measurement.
{"formula": "Na3Li3CdCl8", "space_group": "R-3m", "property": "electric field gradients and quadrupole couplings", "method": {"name": "r²SCAN", "program": "dft", "known_error": "In our tests on 74 crystals, 83 quadrupole couplings of various elements lay typically 10% from the measured ones, and within 25% four times in five, though small ones can be far off."}, "notes": ["The gradients are for atoms at rest. Vzz is the tensor's principal value of largest size. A coupling is the size of eQVzz/h, for the isotope's tabulated quadrupole moment Q (Stone, IAEA, INDC(NDS)-0833, 2021). A site's number counts its element's sites in the structure's order.", "The remaining notes are on the crystal's structure and ground state.", "The gap of a halide in r²SCAN is typically 25 to 35% too narrow, by our tests."], "values": {"sites": {"Na": {"Vzz_1e21_V_per_m2": -0.24, "asymmetry": 0.66, "isotope": "23Na", "quadrupole_coupling_size_MHz": 0.613, "highest_NQR_line_MHz": 0.328}, "Li": {"Vzz_1e21_V_per_m2": -0.013, "asymmetry": 0.06, "isotope": "7Li", "quadrupole_coupling_size_MHz": 0.012, "highest_NQR_line_MHz": 0.006}, "Cd": {"Vzz_1e21_V_per_m2": 1.26, "asymmetry": 0.0}, "Cl1": {"Vzz_1e21_V_per_m2": 0.46, "asymmetry": 0.0, "Vzz_axis": "along c", "isotope": "35Cl", "quadrupole_coupling_size_MHz": 0.916, "highest_NQR_line_MHz": 0.458}, "Cl2": {"Vzz_1e21_V_per_m2": 3.23, "asymmetry": 0.14, "Vzz_axis": "towards a neighbouring Cd", "isotope": "35Cl", "quadrupole_coupling_size_MHz": 6.39, "highest_NQR_line_MHz": 3.2}}}, "structure": {"cell": {"a": 7.547, "c": 19.084}, "sites": [["Na", "9d", 0.5, 0, 0.5], ["Li", "9e", 0.5, 0, 0], ["Cd", "3a", 0, 0, 0], ["Cl", "6c", 0, 0, 0.2568], ["Cl", "18h", 0.1658, 0.8342, 0.5902]], "relaxed_in": "r²SCAN", "starting_structure": "a calculated one from the Alexandria database"}, "ground_state": {"method": "r²SCAN", "program": "dft", "energy_above_hull_meV_per_atom": 12, "magnetic_order": "none"}, "notes_on_the_results": {"notes": ["By Löwdin's projections, Cl1's p orbital along the axis of Vzz holds 1.92 electrons, and the two across it 1.93 each on average; Cl2's p orbital along the axis of Vzz holds 1.88 electrons, and the two across it 1.93 each on average. These counts move charge from anions to cations, so they compare only between sites with like neighbours, and to about 0.03 electron. In our tests an imbalance of under 0.2 electron followed the gradient poorly."]}, "run_times": {"this_property": ["r²SCAN single point with electric field gradients (15 atoms, 5×5×5 k-mesh): 8 s on 4 vCPUs (Intel Xeon).", "r²SCAN single point (15 atoms, 5×5×5 k-mesh): 10 s on 4 vCPUs (Intel Xeon).", "Together these used 72 vCPU-seconds."]}}